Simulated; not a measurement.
{"formula": "LaVI5O16", "space_group": "P2_1/c", "property": "a calculation that gave no result", "of": "relaxed structure and ground state", "method": {"name": "vdW-DF3-opt2", "program": "VASP 6.6.1", "in_general": "The crystal is relaxed with density functional theory in VASP, a plane-wave PAW code, using vdW-DF3-opt2, a nonlocal van der Waals functional, with spin. DFT starts from a learned potential's guess (PET-MAD or PET-OMat) where that lies near the starting structure, and from the starting structure too where the guess goes far. A few collinear magnetic orders are tried wherever a moment survives, and the relaxation keeps the starting symmetry unless such an order lowers it. All this is at 0 K, for perfectly ordered crystals, without zero-point energy, spin–orbit coupling or a Hubbard U. VASP gives the energies, forces and stresses, and our own optimiser moves the atoms and the cell, with the stress corrected for the finite cutoff."}, "notes": ["Its times may leave out other runs that it had begun."], "structure": {"relaxed_in": null, "starting_structure": "a measured one from the Crystallography Open Database", "before_relaxation": {"space_group": "P2_1/c", "cell": {"a": 7.562, "b": 18.102, "c": 12.624, "beta": 124.26}, "sites": [["La", "4e", 0.0119, 0.2338, 0.2602], ["V", "4e", 0.4961, 0.5013, 0.7682], ["I", "4e", 0.0297, 0.5051, 0.2408], ["I", "4e", 0.1288, 0.6293, 0.5518], ["I", "4e", 0.3129, 0.3264, 0.1024], ["I", "4e", 0.3457, 0.6629, 0.0658], ["I", "4e", 0.4579, 0.1247, 0.0631], ["O", "4e", 0.0091, 0.0928, 0.2105], ["O", "4e", 0.0487, 0.1763, 0.4525], ["O", "4e", 0.0943, 0.0515, 0.8741], ["O", "4e", 0.1725, 0.6612, 0.8931], ["O", "4e", 0.2021, 0.6964, 0.4763], ["O", "4e", 0.2177, 0.6822, 0.6935], ["O", "4e", 0.25, 0.1943, 0.9741], ["O", "4e", 0.267, 0.2214, 0.7094], ["O", "4e", 0.2819, 0.0786, 0.6346], ["O", "4e", 0.3116, 0.5223, 0.3], ["O", "4e", 0.318, 0.5646, 0.0859], ["O", "4e", 0.3306, 0.5186, 0.8061], ["O", "4e", 0.3479, 0.0881, 0.1507], ["O", "4e", 0.3518, 0.6863, 0.3128], ["O", "4e", 0.359, 0.57, 0.6107], ["O", "4e", 0.3959, 0.1667, 0.412]]}}, "notes_on_the_results": {"notes": ["It was stopped before it finished."]}, "run_times": {"this_calculation": ["The learned potential PET-OMat, first guess at the structure, which DFT may not use (92 atoms): 17 s on 4 vCPUs (Intel Xeon).", "VASP, vdW-DF3-opt2 single point, 10 runs (92 atoms): from 12 min (6 k-points, light settings) to 2.1 h (32 k-points, spin-polarised) on 32 vCPUs, summing to 10 h.", "The learned potential PET-OMat, finite-difference Hessian to precondition DFT's relaxation, 3 runs (92 atoms): 29 to 60 s each on 4 vCPUs, summing to 2.5 min.", "VASP, vdW-DF3-opt2 relaxation, 3 runs (92 atoms, spin-polarised): from 68 min (4 k-points, 3 steps) to 4.1 h (8 k-points, 6 steps) on 32 vCPUs (AMD EPYC), summing to 8.4 h.", "VASP, vdW-DF3-opt2 single point with band energies, unfinished (92 atoms, 16 k-points, spin-polarised): 10 h on 32 vCPUs (AMD EPYC).", "Together these used 920 vCPU-hours."]}}